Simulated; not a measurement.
{"formula": "Ba(ClO3)2·H2O", "space_group": "C2/c", "property": "point defect", "of": {"defect": "interstitial Ba"}, "method": {"name": "r²SCAN supercell at one k-point, searched from several starting structures in PBEsol, corrected for its size, and set against HSE06's band edges", "program": "VASP 6.6.1, with our DFT code for the band edges and the permittivity, and pydefect 0.10.1 for the correction"}, "notes": ["Charges from +2 to −2 were calculated, in a supercell of 96 atoms whose images lie 11.9 Å apart. There, at one mean-value k-point, away from Γ, VASP relaxed ten defect structures with PBEsol, and then, with r²SCAN, the best at each charge that the defect held. A relaxation stops, often at its first step in the second functional, once it is predicted to gain under 4 meV more in the first or 8 meV in the second, and that gain is counted. One that runs out of steps may have up to 50 meV left. The size correction (after Kumagai and Oba) uses a static permittivity of 6.2 to 7.9 by axis.", "Only its likeliest places were calculated, so a lower one may have been missed. Only the nearest neighbours are listed, so longer bonds may be left out.", "The remaining notes are on the crystal's structure and ground state.", "The gap in r²SCAN is typically 20 to 30% too narrow, by our tests."], "caution": "Some of these results are doubtful; see the notes after them.", "structure": {"cell": {"a": 12.572, "b": 7.858, "c": 8.922, "beta": 131.6}, "sites": [["Ba", "4e", 0, 0.1441, 0.25], ["H", "8f", 0.0419, 0.2715, 0.8651], ["Cl", "8f", 0.1953, 0.4755, 0.6928], ["O", "4e", 0, 0.8008, 0.25], ["O", "8f", 0.1153, 0.3605, 0.1191], ["O", "8f", 0.1523, 0.0174, 0.6364], ["O", "8f", 0.191, 0.4106, 0.5306]], "relaxed_in": "r²SCAN", "starting_structure": "a measured one from the Crystallography Open Database"}, "values": {"stable_charges": null, "transition_levels": null, "formation_energy_with_fermi_level_at_valence_band_top_eV": null, "formation_energy_with_fermi_level_in_mid_gap_eV": null}, "ground_state": {"method": "r²SCAN", "program": "our DFT code", "energy_above_hull_meV_per_atom": 97, "magnetic_order": "none"}, "notes_on_the_results": {"notes": ["The band edges are HSE06's, by our DFT code, 7.1 eV apart. Aligned by the mean electrostatic potential, HSE06's valence-band top lies 0.79 eV below r²SCAN's, and its conduction-band bottom 0.47 eV above r²SCAN's, whose gap is 5.84 eV with the supercell's settings. Unless it is said below, a deep level stays put while those edges move, so its depth changes by that edge's shift.", "The defect's levels aren't settled, since at a charge of +2, +1 and 0 a run didn't finish or didn't settle, and at a charge of −2 the whole cell rearranged.", "The study goes on without counting those runs of the defect, so none of the numbers below is settled. That leaves no calculated state at a charge of −2, though one there may be stable. It may lie far lower, so any formation energy below may be far too high, and any charge beyond those that were calculated is a guess. As the Fermi level rises through the gap, the defect's charge goes from +2 to 0, then −1. (+2/0) lies 3.12 eV above the valence-band top and 3.98 eV below the conduction-band bottom. It takes more than one electron at once (negative U), and there the charge +1 lies 0.73 eV higher. (0/−1) lies 4.17 eV above the valence-band top and 2.93 eV below the conduction-band bottom.", "At a charge of +2, it has 10 O at 2.70 to 3.07 Å, 4 Cl at 3.14 to 3.24 Å and 2 H at 3.27 Å, and 2 H atoms have moved 1.4 to 1.5 Å away from it. At a charge of 0, it has 6 O at 2.51 to 2.98 Å and 1 H at 2.57 Å, and 2 H atoms have moved 1.1 to 1.3 Å away from it. At a charge of −1, with one unpaired electron and 78% of the atoms' spin on one O, it has 5 O at 2.52 to 2.85 Å and 1 H at 2.57 Å, and 2 H atoms have moved 1.2 to 1.3 Å away from it.", "Formation energy, not settled: 3.31 eV with the Fermi level in mid-gap (−2.94 eV at the valence-band top and 0.38 eV at the conduction-band bottom), with a chemical potential, counted from the element at 0 K, of −6.97 eV for Ba, in equilibrium with solid BaCl₂ from the Materials Project, solid BaCl₂·2H₂O from the Materials Project and solid Ba(OH)Cl·2H₂O from the Materials Project. By these energies the crystal can't form from Cl₂, H₂ and O₂ at 1000 K and 1 bar (−1.20 eV for Cl, −0.71 eV for H and −1.10 eV for O), so, of the growths that its competing phases allow, the one that needs the least of those gases is taken, whether or not it is the best. Where the energy is below zero, the defect would form until it had moved the Fermi level. These energies put the crystal 82 meV per atom above its competing phases of other formulas, so it is taken as level with them, which narrows the chemical potentials' range or fixes them.", "At a charge of −1 the defect can capture a hole from the valence-band top, which frees 4.17 eV. Its luminescence isn't settled, since its levels aren't, so these numbers are only for information. The atoms then move, by 5.5 amu^½ Å in mass-weighted distance, and give 3.04 eV to phonons, so the emission peaks at 1.13 eV. Of that relaxation, 0.39 eV is the correction for the cell's size, mostly for the ions' polarisation beyond it. The motion and its forces are only those within the cell. By the forces that set off that motion, the phonons' mean energy is 23 meV, and so the Huang–Rhys factor is 130. That makes the band 0.63 eV wide at half its height in the cold, and 0.96 eV at 300 K. The two states' parabolas cross 0.11 eV up, which is the classical barrier to capture without light. Any error in HSE06's gap passes into these energies.", "At a charge of +2, +1, 0 and −2 at least one starting structure didn't settle, or rearranged the whole cell, and is left out. At a charge of −1 the defect has more electrons than its kind usually holds. The extra electrons may be trapped on the host's atoms beside it, and no run shows whether they would be lower if trapped far away.", "These further numbers aren't settled. A state at a charge of −2 isn't counted, since the whole cell rearranged. If it is counted, then by r²SCAN's own states, at +2, +1, 0, −1 and −2, (−1/−2) lies 1.63 eV below the conduction-band bottom."], "on_the_method": {"known_error": "This sort of defect wasn't checked systematically, but donors' levels deeper than 0.1 eV were 0.4 eV from measured ones on average, and anion vacancies' 0.6 eV; formation energies were 0.5 eV off for Schottky and Frenkel pairs, nearly all in halides, and a like calculation of neutral oxygen vacancies was 0.8 eV off."}}, "run_times": {"this_property": ["Our DFT code, r²SCAN single point (24 atoms, 3×3×3 k-mesh): 10 s on 4 vCPUs (Intel Xeon).", "Our DFT code, HSE06 single point with band energies (24 atoms, 16 k-points, bands at 4 k-points): 65 s on 16 vCPUs (AMD EPYC).", "Our DFT code, r²SCAN single point with band energies (24 atoms, 60 k-points, bands at 4 k-points): 9 s on 16 vCPUs (Intel Xeon).", "Our DFT code, r²SCAN DFPT Γ-point phonons, permittivity and Born charges with their ground state (24 atoms, 3×3×3 k-mesh, further k-points of its own for the field's response): 28 s on 16 vCPUs (AMD EPYC).", "pydefect, finite-size charge corrections, 11 runs: 2 to 4 s each on 4 vCPUs (AMD EPYC), summing to 26 s.", "Its runs, timed or not, include those on the perfect crystal, and any on an element, but not those behind its hull of competing phases."]}}